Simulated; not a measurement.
{"formula": "SrPd2GaAs", "space_group": "P4/nmm", "property": "plasma frequency and Fermi velocity", "method": {"name": "r²SCAN", "program": "The DFT code and BoltzTraP2 26.3.1", "known_error": "In our tests on 28 metals, its plasma frequencies missed the measured ones by 13% in the median and were mostly too high, most of all in the magnets Fe and FeSn, at 1.7 and 2.6 times the measured."}, "notes": ["BoltzTraP2 interpolated the bands from 660 irreducible k-points. The sums over the Fermi surface are at 300 K, without spin–orbit coupling. The plasma frequency is Drude's, unscreened. All electrons are taken to have one mean free path λ, which isn't calculated. Correlations that make electrons heavier are left out."], "structure": {"origin_choice": 2, "cell": {"a": 4.33, "c": 10.542}, "sites": [["Sr", "2c", 0.25, 0.25, 0.2421], ["Pd", "2a", 0.75, 0.25, 0], ["Pd", "2c", 0.25, 0.25, 0.6282], ["Ga", "2b", 0.75, 0.25, 0.5], ["As", "2c", 0.25, 0.25, 0.8678]], "relaxed_in": "r²SCAN", "starting_structure": "a calculated one from the Open Quantum Materials Database"}, "values": {"plasma_frequency_eV": 4.76, "rms_fermi_velocity_1e5_m_per_s": 5.19, "resistivity_times_mean_free_path_1e-16_ohm_m2": 12.1, "lowest_plasma_frequency_eV": 4.15, "highest_plasma_frequency_eV": 5.04, "resistivity_times_mean_free_path_along_best_axis_1e-16_ohm_m2": 10.6, "resistivity_times_mean_free_path_along_worst_axis_1e-16_ohm_m2": 16.5}, "ground_state": {"method": "r²SCAN", "program": "dft", "energy_above_hull_meV_per_atom": 97, "magnetic_order": "none"}, "notes_on_the_results": {"notes": ["The plasma frequency is 5.04 eV in the ab plane and 4.15 along c, with a root mean square of 4.76. On their own k-mesh, these sums have 0.64 states per eV and atom at the Fermi level.", "The resistivity times λ is 10.6 × 10⁻¹⁶ Ω m² in the ab plane and 16.5 along c, with a harmonic mean of 12.1."]}, "run_times": {"this_property": ["r²SCAN single point with band energies (10 atoms, 256 k-points, bands at 50 k-points): 15 s on 4 vCPUs (AMD EPYC).", "r²SCAN single point with band energies, 6 runs (10 atoms, 256 k-points): from 8 s (bands at 115 k-points) to 78 s (bands at 320 k-points) on 16 vCPUs, summing to 2.5 min.", "BoltzTraP2, band interpolation and Boltzmann transport, 4 runs (10 atoms, 8 bands): from 6 s (50 irreducible k-points) to 8 s (660 irreducible k-points) on 4 vCPUs (Intel Xeon), summing to 26 s.", "Together these used 43 vCPU-minutes."]}}